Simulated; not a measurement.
{"formula": "SrCaMgIn", "space_group": "F-43m", "property": "relaxed structure and formation energy", "method": {"name": "r²SCAN", "program": "dft", "known_error": "On alloys and other crystals with few anions or none in our tests, it missed measured formation enthalpies by 0.05 eV per atom and volumes by 1.5% on average. Its competing phases and elements may have used any of our builds. Put on one zero, their energies agreed within 0.13 meV per atom in nine of ten, but about one magnetic run in fifty ended in another state."}, "notes": ["A learned potential took the relaxation's first steps, and DFT finished it. No distortion of lower symmetry was looked for, except any that an order of spins or orbitals brings, so the crystal may be unstable against one.", "The hull is built from a list of measured and predicted phases of these elements, in the same method. Most of those were relaxed by a learned potential and then loosely by DFT, which in a few left the potential's cell as it was.", "The states at the Fermi level are averaged over about 0.1 eV.", "The formation energy is relative to fcc Sr (ferromagnetic in r²SCAN, unlike the real metal; the moments lower that metal by about 8 meV per Sr atom), fcc Ca, hcp Mg and tetragonal In.", "Our list of phases has no other structure of this formula, so none was compared."], "values": {"formation_energy_eV_per_atom": -0.339, "energy_above_hull_meV_per_atom": 30, "cohesive_energy_eV_per_atom": 2.34, "band_gap_eV": 0.0, "states_at_fermi_level_per_eV_per_atom": 0.54, "unenhanced_sommerfeld_coefficient_mJ_per_K2_per_mol_of_atoms": 1.26, "density_g_per_cm3": 3.49, "volume_Å3_per_atom": 31.71, "magnetic_order": "none", "dimensions_of_bonding": 3, "is_polar": false, "nearest_neighbours_Å": {"Ca–Mg": 3.45, "Sr–In": 3.45, "Sr–Mg": 3.45}, "neighbours": {"Sr": "4 In at 3.45 Å, 4 Mg at 3.45 Å and 6 Ca at 3.99 Å", "Ca": "4 Mg at 3.45 Å, 4 In at 3.45 Å and 6 Sr at 3.99 Å", "Mg": "4 Sr at 3.45 Å and 4 Ca at 3.45 Å", "In": "4 Sr at 3.45 Å and 4 Ca at 3.45 Å"}, "shortest_distances_of_other_pairs_Å": {"Mg–In": 3.99}, "lowest_mixture_of_other_formulas": [{"formula": "Sr2MgIn", "space_group": "Cmcm", "share_of_atoms": 0.316, "formation_energy_eV_per_atom": -0.357, "structure_is_by_analogy": true}, {"formula": "Ca8In3", "space_group": "P-1", "share_of_atoms": 0.289, "formation_energy_eV_per_atom": -0.423, "structure_is_from": "the Materials Project"}, {"formula": "SrMgIn", "space_group": "P4/nmm", "share_of_atoms": 0.276, "formation_energy_eV_per_atom": -0.428, "structure_is_by_analogy": true}, {"formula": "CaMg2", "space_group": "P6_3/mmc", "share_of_atoms": 0.118, "formation_energy_eV_per_atom": -0.131, "structure_is_from": "the Materials Project"}], "energy_above_that_mixture_meV_per_atom": 30}, "structure": {"cell": {"a": 7.976}, "sites": [["Sr", "4a", 0, 0, 0], ["Ca", "4b", 0.5, 0.5, 0.5], ["Mg", "4c", 0.25, 0.25, 0.25], ["In", "4d", 0.75, 0.75, 0.75]], "relaxed_in": "r²SCAN", "before_relaxation": {"source": "a calculated one from the Alexandria database", "space_group": "F-43m", "cell": {"a": 7.987}, "sites": [["Sr", "4a", 0, 0, 0], ["Ca", "4b", 0.5, 0.5, 0.5], ["Mg", "4c", 0.25, 0.25, 0.25], ["In", "4d", 0.75, 0.75, 0.75]]}}, "notes_on_the_results": {"notes": ["No lower state came from starting with parallel or opposed spins."]}, "run_times": {"relaxation_and_ground_state": ["The learned potential PET-MAD, first guess at the structure, which DFT may not use (4 atoms): 9 s on 4 vCPUs (AMD EPYC).", "r²SCAN single point, 8 runs: from 5 s (4 atoms, 7×7×7 k-mesh, light settings) to 16 s (8 atoms, 256 k-points, spin-polarised, light settings) on 4 vCPUs (AMD EPYC), summing to 72 s.", "r²SCAN relaxation, 2 runs (4 atoms, 4 steps): 8 s (7×7×7 k-mesh) and 20 s (12×12×12 k-mesh) on 4 vCPUs (AMD EPYC).", "r²SCAN single point with band energies (4 atoms, 7×7×7 k-mesh, bands at 72 k-points): 10 s on 4 vCPUs (AMD EPYC).", "Together these used 7.9 vCPU-minutes."]}}